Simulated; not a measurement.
{"formula": "KCaBr3", "space_group": "Cmcm", "property": "Bader charges", "method": {"name": "r²SCAN+rVV10, with Bader's analysis of the density", "program": "our DFT code", "known_error": "In our tests on over 100 crystals, our DFT code's and VASP's mean charges of an element differed by 0.01 e in the median, and by about 0.3 e at most, in perchlorates, where our DFT code's match a calculation with all the electrons."}, "notes": ["A Bader charge is not an oxidation state: in a salt it's usually smaller, and in an alloy it also counts how the atoms share the space.", "Our own script averages the atoms' charges, and gives any maximum of the density on a bond between two like atoms of a non-metal or metalloid to those atoms.", "The remaining notes are on the crystal's structure and ground state.", "The gap of a halide in r²SCAN+rVV10 is typically 25 to 35% too narrow, by our tests."], "caution": "The crystal's structure or ground state is in some doubt; see the notes after the results.", "values": {"mean_charges_e": {"K": 0.85, "Ca": 1.56, "Br": -0.81}, "mean_basin_volumes_Å3": {"K": 21.4, "Ca": 13.7, "Br": 40.6}}, "structure": {"cell": {"a": 4.228, "b": 13.884, "c": 10.694}, "sites": [["K", "4c", 0, 0.252, 0.25], ["Ca", "4a", 0, 0, 0], ["Br", "4c", 0, 0.9287, 0.25], ["Br", "8f", 0, 0.3633, 0.5564]], "relaxed_in": "r²SCAN+rVV10", "starting_structure": "a calculated one from the Materials Project"}, "ground_state": {"method": "r²SCAN+rVV10", "program": "our DFT code", "energy_above_hull_meV_per_atom": 0, "magnetic_order": "none"}, "notes_on_the_results": {"notes": ["The remaining notes are on the crystal's structure and ground state.", "Only estimates put some other structures of this formula higher, so one may still be lower. They rest partly on a stored DFT result in our DFT code's r²SCAN, shifted by a fit to the scale of our DFT code's r²SCAN+rVV10, and partly on a structure that a learned potential relaxed, and DFT didn't."]}, "run_times": {"this_property": ["Our DFT code, r²SCAN+rVV10 single point with Bader charges (10 atoms, 144 k-points): 29 s on 4 vCPUs (Intel Xeon)."]}}